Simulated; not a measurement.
{"property": "how strain changes a hop's barrier", "host": "wurtzite GaN", "formula": "GaN", "defect": "an interstitial Mo", "symbol": "Mo_i", "method": "Plane-wave PAW DFT, in a supercell of 156 sites with one k-point away from Γ, Gaussian smearing of 0.01 eV and no symmetry, at 0 K and without vibrations, dispersion or spin–orbit coupling. The starts are the lowest form and the highest saddle of the lowest path for long-range travel that a search with elastic bands had found in r²SCAN, without strain and with an older build. r²SCAN relaxed the atoms to 0.005 eV/Å without strain, and to 0.01 at each strain of the series. The saddle, to twice those forces, came from a minimum-mode search that tested its curvature and order once but not its ends, and was mostly followed by relaxations across that mode and our own Newton steps along it. HSE06, PBEsol and DD-r²SCAN each moved the atoms again, without strain. Each method has its own lattice and elastic constants, and its cutoff's middle is 570 eV in r²SCAN, 510 eV in HSE06, 510 eV in PBEsol and 570 eV in DD-r²SCAN. DD-r²SCAN is a dielectric-dependent global hybrid on r²SCAN, whose 18.4% of exact exchange is the inverse of r²SCAN's optical permittivity. Each relaxed cell was searched for lower electronic states, with an open shell's net spin held. A strained one starts from the unstrained structure and magnetic order, so another form may come lower under strain. Dipoles come from the stress less the perfect supercell's, averaged over the defect's own symmetry. Charged formation energies have Kumagai and Oba's correction, with r²SCAN's static permittivity and its slope in the strain. Their dipoles take the band edge's own slope, in place of the program's estimated offset. A barrier is a plain difference of energies.", "known_error": "This kind missed its check against measurements. The main methods missed five measured migration volumes, all small, by 93% of their mean size on average. Only one was in a host with a gap, germanium, where r²SCAN has the right sign but over twice the size. No saddle's anisotropy was checked. A migration volume can depend on the supercell's size, mostly in oxides and Ge. In r²SCAN a larger supercell changed 13 of 77 migration volumes by over 10% and 0.5 Å³, with a median of 19% among those. Ten of them were among the 32 in oxides, and two among the five in Ge.", "definitions": "Strain and stress are positive in tension. The conventional cell's a lies along x and its b in the plane of x and y, and tensors are listed as xx, yy, zz, yz, xz and xy. The elastic dipole is minus the formation energy's slope in the strain, with the atoms' chemical potentials fixed. The relaxation volume is that energy's slope in the pressure, where 1 Å³ is 6.24 meV/GPa. It's the crystal's change of volume at a fixed number of sites. An atom's listed neighbours are only its nearest, and may leave out bonds that are over about a tenth longer. A charged defect's values depend on where its electrons go, and have the Fermi level tied to the valence band's top unless they name the conduction band. Where a strain splits either edge, dipoles and slopes take its mean. The barrier is the saddle's energy over the lowest form's, which needn't lie beside it, and leaves out the defect's formation. The migration dipole is the saddle's less the mean over the lowest form's orientations, and a positive migration volume means that pressure raises the barrier. Under biaxial strain the crystal is a film on the named plane with a free face, and under uniaxial stress a bar along the named direction with free sides, both by linear elasticity. Planes or directions that are alike in r²SCAN are listed apart where another method tells them apart. They may be alike only by chance. Otherwise that method's state has less symmetry, or a slight distortion was averaged away in r²SCAN, and then which of them is singled out is arbitrary. Slopes are for the printed orientation under each equivalent plane or direction. The series takes at each sign the one that lowers the energy most, as if the defect could turn, and does so for the form and the saddle separately, so it gives the easiest copy of this hop, which needn't be enough for long-range travel. The barrier's slopes hold only while a strain splits the lowest form's orientations by less than kT.", "notes": ["By the search, a change of spin on the way could lower the barrier.", "This charge needn't be the stable one at a given Fermi level.", "Without strain, one such path runs only within one plane, or any equivalent one, and the search found none as low that spreads further.", "All the methods share a supercell and k-point that needn't have the host's symmetry. Where an unpaired electron has nearly equal orbitals to choose from, that can pick one or turn the dipole.", "PBEsol has no value for the lowest form, since an atom moved 0.66 Å from r²SCAN's structure.", "In HSE06 the program doubted the state or energy of the saddle (changed_orbitals).", "In DD-r²SCAN the program doubted the state or energy of the saddle (changed_orbitals)."], "host_crystal": {"space_group": "P6_3mc", "a_b_c_Å": {"r²SCAN": [3.184, 3.184, 5.184], "HSE06": [3.185, 3.185, 5.178], "PBEsol": [3.183, 3.183, 5.185], "DD-r²SCAN": [3.171, 3.171, 5.157]}, "volume_per_atom_Å3": {"r²SCAN": 11.38, "HSE06": 11.37, "PBEsol": 11.37, "DD-r²SCAN": 11.23}, "bulk_modulus_GPa": {"r²SCAN": 196, "HSE06": 199, "PBEsol": 189, "DD-r²SCAN": 209}, "elastic_constants_in_r²SCAN_GPa": {"C11": 362, "C12": 133, "C13": 94, "C33": 400, "C44": 98, "C66": 115}, "band_gap_eV": {"r²SCAN": 2.37, "HSE06": 3.22, "PBEsol": 1.89, "DD-r²SCAN": 3.81}, "gap_under_pressure_meV_per_GPa": {"r²SCAN": 35.7, "HSE06": 38.6, "PBEsol": 34.9, "DD-r²SCAN": 37.6}}, "lowest_form": {"charge": 3, "net_spin_μB": 3, "structure_in_r²SCAN": {"point_group_within_0.04_Å": "m", "in_words": "One Mo lies between the sites, with 1 N at 2.04 Å, 4 N at 2.20 to 2.25 Å, 3 Ga at 2.44 to 2.47 Å, 1 N at 2.47 Å and 3 Ga at 2.69 to 2.82 Å. One Ga lies between the sites, with 1 N at 1.82 Å, 2 N at 1.99 Å, 1 Mo at 2.47 Å and 1 Ga at 2.62 Å. A site of Ga, which in the perfect crystal has 4 neighbours at a mean 1.95 Å, is empty, with 2 N at 1.97 Å and 2 N at 2.12 to 2.16 Å from its middle. The host's other largest moves are Ga by 0.32 Å and Ga by 0.32 Å. The largest moments, in μB, are 1.97 on Mo, 0.18 on N, 0.10 on N and 0.10 on N.", "nearest_atoms_Å": ["Ga 0.59 -0.34 -0.84", "Mo -0.99 0.57 0.82", "N 2.17 -1.24 -0.74", "N 0.38 1.63 -0.62", "N -1.22 -1.13 -0.62", "N 0.36 -0.21 2.13", "N -1.16 2.47 1.92", "N -2.73 -0.23 1.92", "Ga -1.24 2.80 -0.13", "Ga -3.05 -0.33 -0.13", "N -2.75 1.58 -0.59", "Ga 2.17 -1.25 -2.72", "Ga -1.18 -1.28 2.76", "Ga 0.53 1.66 2.76", "Ga -2.84 1.64 2.66"]}, "Bader_charges_and_volumes_in_r²SCAN": "Mo +1.46 e and 11.5 Å³; Ga +1.57 e and 9.3 Å³; the perfect host's Ga +1.67 e and 9.2 Å³; the perfect host's N -1.67 e and 13.6 Å³", "elastic_dipole_eV": {"r²SCAN": [28.4, 29.0, 16.2, -0.1, 0.2, 0.5], "HSE06": [26.9, 27.6, 14.9, -0.1, 0.2, 0.6], "DD-r²SCAN": [28.3, 29.0, 16.1, -0.1, 0.2, 0.6]}, "relaxation_volume_Å3": {"r²SCAN": 20.0, "HSE06": 18.6, "DD-r²SCAN": 18.8}, "relaxation_volume_with_the_Fermi_level_at_the_conduction_band_Å3": {"r²SCAN": 37.2, "HSE06": 37.2, "DD-r²SCAN": 36.9}}, "saddle": {"charge": 3, "net_spin_μB": 3, "structure_in_r²SCAN": {"point_group_within_0.04_Å": "1", "in_words": "One Mo has 3 N at 1.95 to 2.03 Å, 1 N at 2.30 Å and 1 Ga at 2.58 Å, and lies 0.35 Å from a site of Ga, which in the perfect crystal has 4 neighbours at a mean 1.95 Å. One Ga lies between the sites, with 3 N at 1.92 to 2.00 Å, 5 Ga at 2.41 to 2.57 Å and 1 Mo at 2.58 Å. The largest moments, in μB, are 1.78 on Mo, 0.18 on Ga and 0.13 on N.", "nearest_atoms_Å": ["Ga 0.15 1.03 -0.76", "Mo -0.15 -1.03 0.76", "N 1.68 0.14 -0.02", "N 0.09 2.81 -0.02", "N 0.08 -2.79 -0.05", "N 0.09 -0.83 2.68", "N -1.54 0.18 -0.08", "Ga 1.81 0.03 -2.20", "Ga 0.07 2.99 -2.19", "Ga -1.62 0.07 -2.22", "Ga 1.87 2.03 0.78", "Ga -1.66 2.08 0.74"]}, "Bader_charges_and_volumes_in_r²SCAN": "Mo +1.65 e and 13.7 Å³; Ga +1.30 e and 8.7 Å³", "elastic_dipole_eV": {"r²SCAN": [31.0, 31.4, 24.6, -0.4, -0.4, 0.4], "HSE06": [29.5, 30.8, 24.6, -0.3, -0.2, 0.4], "PBEsol": [30.4, 29.5, 21.8, -0.6, -0.5, 0.4], "DD-r²SCAN": [30.6, 32.1, 25.5, -0.3, -0.2, 0.3]}, "relaxation_volume_Å3": {"r²SCAN": 23.7, "HSE06": 22.8, "PBEsol": 23.1, "DD-r²SCAN": 22.6}, "relaxation_volume_with_the_Fermi_level_at_the_conduction_band_Å3": {"r²SCAN": 40.8, "HSE06": 41.4, "PBEsol": 39.9, "DD-r²SCAN": 40.7}}, "hop": {"largest_moves_between_its_ends": "Ga by (-0.8, 1.7, -0.7) Å, Mo by (1.5, 0.7, -0.7) Å and Ga by (0.1, -0.2, -0.8) Å", "barrier_eV": {"r²SCAN": 1.82, "HSE06": 2.09, "DD-r²SCAN": 2.22}, "migration_dipole_eV": {"r²SCAN": [2.2, 2.6, 8.3, -0.4, -0.4, 0.4], "HSE06": [2.2, 3.5, 9.6, -0.3, -0.2, 0.4], "DD-r²SCAN": [1.9, 3.4, 9.3, -0.3, -0.2, 0.3]}, "migration_volume_Å3": {"r²SCAN": 3.6, "HSE06": 4.1, "DD-r²SCAN": 3.7}, "slopes_of_the_barrier": {"meV_per_%_of_biaxial_strain": {"(0 0 1)": {"r²SCAN": -9, "HSE06": -10, "DD-r²SCAN": -8}}, "meV_per_%_of_strain_under_uniaxial_stress": {"[1 0 0]": {"r²SCAN": 0, "HSE06": 5, "DD-r²SCAN": 7}, "[1 1 0]": {"r²SCAN": -9, "HSE06": -12, "DD-r²SCAN": -11}, "[0 1 0]": {"r²SCAN": 0, "HSE06": -4, "DD-r²SCAN": -4}}}, "classical_rates_with_an_assumed_prefactor_of_1e13_per_s": {"at_400_°C": {"log10_of_hops_per_s": {"r²SCAN": -0.6, "HSE06": -2.6, "DD-r²SCAN": -3.6}, "factor_at_1_GPa_of_pressure": {"r²SCAN": 0.68, "HSE06": 0.64, "DD-r²SCAN": 0.67}, "range_of_the_methods_in_decades": 3.0}, "at_1000_°C": {"log10_of_hops_per_s": {"r²SCAN": 5.8, "HSE06": 4.7, "DD-r²SCAN": 4.2}, "factor_at_1_GPa_of_pressure": {"r²SCAN": 0.82, "HSE06": 0.79, "DD-r²SCAN": 0.81}, "range_of_the_methods_in_decades": 1.6}}}, "agreement_of_the_methods": "Each of the defect's volumes and slopes has 3 to 4 methods. Of the 7 that aren't close to zero, they agree on every sign, and their range is a median 7% of the largest size.", "series_in_r²SCAN": {"hydrostatic_pressure": {"volume_change_%": [-1.5, 0.0, 1.5], "pressure_GPa": [3.05, 0.0, -2.84], "lowest_form": {"mean_distance_from_Mo_to_its_5_nearest_N_Å": [2.181, 2.19, 2.199]}, "saddle": {"mean_distance_from_Mo_to_its_3_nearest_N_Å": [1.969, 1.975, 1.98]}, "barrier_eV": [1.888, 1.822, 1.756]}, "biaxial_strain_on_(0 0 1)": {"strain_%": [-2.0, -1.0, 0.0, 1.0, 2.0], "stress_GPa": [-9.67, -4.67, 0.0, 4.32, 8.31], "volume_change_per_unit_strain": 1.53, "lowest_form": {"mean_distance_from_Mo_to_its_5_nearest_N_Å": [2.173, 2.182, 2.19, 2.198, 2.206]}, "saddle": {"mean_distance_from_Mo_to_its_3_nearest_N_Å": [1.967, 1.97, 1.975, 1.979, 1.984]}, "barrier_eV": [1.826, 1.827, 1.822, 1.808, 1.786]}, "uniaxial_stress_along_[1 0 0]_unless_another_is_named": {"strain_%": [-1.0, 0.0, 1.0], "stress_GPa": [-3.1, 0.0, 2.98], "volume_change_per_unit_strain": 0.52, "lowest_form": {"direction": ["[1 0 0]", null, "[1 1 0]"], "mean_distance_from_Mo_to_its_5_nearest_N_Å": [2.189, 2.19, 2.196]}, "saddle": {"direction": ["[1 0 0]", null, "[1 1 0]"], "mean_distance_from_Mo_to_its_3_nearest_N_Å": [1.976, 1.975, 1.977]}, "barrier_eV": [1.823, 1.822, 1.815]}}, "run_times": ["r²SCAN relaxation and search for lower states of the perfect supercell, in the DFT code (156 atoms): 181 s on 8 vCPUs (AMD EPYC).", "r²SCAN relaxation and search for lower states, in the DFT code (157 atoms): 585 s on 8 vCPUs (Intel Xeon).", "r²SCAN relaxations and searches for lower states under strain of the perfect supercell, in the DFT code, 4 runs (156 atoms): 207 to 513 s each on 8 vCPUs (AMD EPYC).", "r²SCAN relaxations and searches for lower states under strain, in the DFT code (157 atoms): 4,869 s on 8 vCPUs (Intel Xeon).", "r²SCAN saddle search and search for lower states, in the DFT code (157 atoms): 7,599 s on 8 vCPUs (Intel Xeon).", "r²SCAN saddle searches and searches for lower states under strain, in the DFT code (157 atoms): 21,322 s on 8 vCPUs (Intel Xeon).", "HSE06 relaxation and search for lower states of the perfect supercell, in the DFT code (156 atoms): 30 s on one H200.", "HSE06 relaxation and search for lower states, in the DFT code (157 atoms): 1,759 s on 16 vCPUs (AMD EPYC 9755).", "HSE06 saddle search and search for lower states, in the DFT code (157 atoms): 22,490 s on 16 vCPUs (Intel Xeon).", "PBEsol relaxation and search for lower states of the perfect supercell, in the DFT code (156 atoms): 77 s on 8 vCPUs (AMD EPYC).", "PBEsol relaxation and search for lower states, in the DFT code (157 atoms): 214 s on 8 vCPUs (Intel Xeon).", "PBEsol saddle search and search for lower states, in the DFT code (157 atoms): 1,303 s on 8 vCPUs (Intel Xeon).", "DD-r²SCAN relaxation and search for lower states of the perfect supercell, in the DFT code (156 atoms): 40 s on one H200.", "DD-r²SCAN relaxation and search for lower states, in the DFT code (157 atoms): 41 s on one H100.", "DD-r²SCAN saddle search and search for lower states, in the DFT code (157 atoms): 868 s on one H100."]}